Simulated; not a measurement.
{"material": "amorphous Sc₀.₉B₀.₁O₁.₅ on GaN", "family": "amorphous insulators on GaN and silicon carbide", "design": {"channel": "GaN", "host": "Sc", "guest": "B", "share": 0.1, "nitrogen": 0}, "what": "one periodic stack of amorphous Sc₀.₉B₀.₁O₁.₅ and GaN(0001), with two interfaces", "formula": "Ga120Sc41B5H18N120O78", "method": "Quenched from the melt with the learned potential PET-MAD, and partly relaxed in r²SCAN with the channel's inner planes held. The barriers use this stack's line-up, HSE06 edges for the channel, and dielectric-dependent PBE0 edges for the vibrating glass. The channel is two mirrored halves, whose backs are capped with hydrogen and face each other across a gap.", "check_against_measurements": {"summary": "Barriers for holes were compared with 18 photoemission values from three groups, mostly of simple oxides on GaN. A change of insulator within one group's values was 0.63 eV off, against 1.03 eV for predicting no change, but among the metal oxides alone it was hardly better than predicting no change. Barriers for electrons failed the same check (1.6 eV off, no better than no change), and oxynitrides, the interface's own dipole and the other properties are unchecked.", "properties": {"barrier for holes": {"bar": "missed, with an error in a change of 0.63 eV, where 0.5 was allowed and predicting no change gives 1.03", "least_change_taken_as_resolved": "0.65 eV"}}, "failed": {"barrier for electrons": "an error in a change of 1.63 eV, against a bar of 0.50 and 1.60 for predicting no change"}}, "known_limit": "Against 12 measured cases on GaN and SiC, ten of this method's conduction edges were within about 0.8 eV, as often high as low. MgO's was about 3 eV too low, and that of an oxide of Al and Ti 1.5 eV too high. So a change in the barrier for electrons between insulators was no better than predicting none.", "caveats": ["By our own rule, a cell is partly crystallised if its cations' strongest Bragg peak is over half a perfect crystal's. Glassy ones have 0.15 to 0.4 of it, and some lie between.", "The hybrid's gaps of these glasses can miss those of real films by about 2 eV either way. Silica's is 9.9 eV against a measured 8.9 (Afanas'ev and Stesmans, 2000), and MgO's barriers on GaN are 2.3 eV for holes and 0.1 for electrons, against a measured 1.2 and 2.8 (Supardan and colleagues, 2019)."], "quench_ps": 13.8, "partly_crystallised": false, "strongest_bragg_peak_of_the_cations": 0.241, "barriers_ev": {"electrons": 1.661, "holes": 1.234}, "r2scan_gap_at_one_k_point_ev": 2.284, "largest_force_left_ev_angstrom": 0.095, "structure_from_learned_potential": {"lattice_angstrom": [[9.567, 5.524, 0.0], [-9.567, 5.524, 0.0], [0.0, 0.0, 46.334]], "sites_fractional": [["Ga", 0.997, 0.499, 0.6045], ["Ga", 0.1668, 0.8402, 0.6038], ["Ga", 0.0015, 0.0031, 0.6056], ["Ga", 0.1692, 0.3355, 0.6066], ["Ga", 0.3324, 0.6689, 0.6036], ["Ga", 0.3336, 0.1716, 0.6054], ["Ga", 0.5016, 0.5085, 0.6086], ["Ga", 0.6688, 0.845, 0.6035], ["Ga", 0.4988, 0.0045, 0.6065], ["Ga", 0.6647, 0.3349, 0.6066], ["Ga", 0.8343, 0.6671, 0.6051], ["Ga", 0.8346, 0.1695, 0.6037], ["N", 0.1646, 0.6696, 0.5916], ["N", 0.3346, 0.0055, 0.5913], ["N", 0.1666, 0.1687, 0.5915], ["N", 0.3348, 0.5025, 0.5924], ["N", 0.4979, 0.8373, 0.5911], ["N", 0.5001, 0.3415, 0.5929], ["N", 0.6667, 0.6728, 0.5936], ["N", 0.8378, 0.0043, 0.5904], ["N", 0.6659, 0.1678, 0.5921], ["N", 0.8317, 0.5002, 0.5909], ["N", 0.9986, 0.8361, 0.5912], ["N", 0.003, 0.3356, 0.5917], ["Ga", 0.1661, 0.667, 0.5493], ["Ga", 0.334, 0.0011, 0.5494], ["Ga", 0.1666, 0.1667, 0.5496], ["Ga", 0.3339, 0.4996, 0.5499], ["Ga", 0.4996, 0.8344, 0.5492], ["Ga", 0.5002, 0.3349, 0.5503], ["Ga", 0.666, 0.6666, 0.5502], ["Ga", 0.8346, 0.0006, 0.5488], ["Ga", 0.6661, 0.1668, 0.5498], ["Ga", 0.8329, 0.4996, 0.5493], ["Ga", 0.9996, 0.8338, 0.5493], ["Ga", 0.001, 0.3337, 0.5495], ["N", 0.0, 0.5, 0.5357], ["N", 0.1667, 0.8333, 0.5357], ["N", 0.0, 0.0, 0.5357], ["N", 0.1667, 0.3333, 0.5357], ["N", 0.3333, 0.6667, 0.5357], ["N", 0.3333, 0.1667, 0.5357], ["N", 0.5, 0.5, 0.5357], ["N", 0.6667, 0.8333, 0.5357], ["N", 0.5, 0.0, 0.5357], ["N", 0.6667, 0.3333, 0.5357], ["N", 0.8333, 0.6667, 0.5357], ["N", 0.8333, 0.1667, 0.5357], ["Ga", 0.0, 0.5, 0.4934], ["Ga", 0.1667, 0.8333, 0.4934], ["Ga", 0.0, 0.0, 0.4934], ["Ga", 0.1667, 0.3333, 0.4934], ["Ga", 0.3333, 0.6667, 0.4934], ["Ga", 0.3333, 0.1667, 0.4934], ["Ga", 0.5, 0.5, 0.4934], ["Ga", 0.6667, 0.8333, 0.4934], ["Ga", 0.5, 0.0, 0.4934], ["Ga", 0.6667, 0.3333, 0.4934], ["Ga", 0.8333, 0.6667, 0.4934], ["Ga", 0.8333, 0.1667, 0.4934], ["N", 0.1667, 0.6667, 0.4796], ["N", 0.3333, 1.0, 0.4796], ["N", 0.1667, 0.1667, 0.4796], ["N", 0.3333, 0.5, 0.4796], ["N", 0.5, 0.8333, 0.4796], ["N", 0.5, 0.3333, 0.4796], ["N", 0.6667, 0.6667, 0.4796], ["N", 0.8333, 1.0, 0.4796], ["N", 0.6667, 0.1667, 0.4796], ["N", 0.8333, 0.5, 0.4796], ["N", 0.0, 0.8333, 0.4796], ["N", 1.0, 0.3333, 0.4796], ["Ga", 0.1667, 0.6667, 0.4374], ["Ga", 0.3333, 1.0, 0.4374], ["Ga", 0.1667, 0.1667, 0.4374], ["Ga", 0.3333, 0.5, 0.4374], ["Ga", 0.5, 0.8333, 0.4374], ["Ga", 0.5, 0.3333, 0.4374], ["Ga", 0.6667, 0.6667, 0.4374], ["Ga", 0.8333, 1.0, 0.4374], ["Ga", 0.6667, 0.1667, 0.4374], ["Ga", 0.8333, 0.5, 0.4374], ["Ga", 0.0, 0.8333, 0.4374], ["Ga", 1.0, 0.3333, 0.4374], ["N", 0.0, 0.5, 0.4236], ["N", 0.1667, 0.8333, 0.4236], ["N", 0.0, 0.0, 0.4236], ["N", 0.1667, 0.3333, 0.4236], ["N", 0.3333, 0.6667, 0.4236], ["N", 0.3333, 0.1667, 0.4236], ["N", 0.5, 0.5, 0.4236], ["N", 0.6667, 0.8333, 0.4236], ["N", 0.5, 0.0, 0.4236], ["N", 0.6667, 0.3333, 0.4236], ["N", 0.8333, 0.6667, 0.4236], ["N", 0.8333, 0.1667, 0.4236], ["Ga", 0.0, 0.5, 0.3813], ["Ga", 0.1667, 0.8333, 0.3813], ["Ga", 0.0, 0.0, 0.3813], ["Ga", 0.1667, 0.3333, 0.3813], ["Ga", 0.3333, 0.6667, 0.3813], ["Ga", 0.3333, 0.1667, 0.3813], ["Ga", 0.5, 0.5, 0.3813], ["Ga", 0.6667, 0.8333, 0.3813], ["Ga", 0.5, 0.0, 0.3813], ["Ga", 0.6667, 0.3333, 0.3813], ["Ga", 0.8333, 0.6667, 0.3813], ["Ga", 0.8333, 0.1667, 0.3813], ["N", 0.1667, 0.6667, 0.3675], ["N", 0.3333, 1.0, 0.3675], ["N", 0.1667, 0.1667, 0.3675], ["N", 0.3333, 0.5, 0.3675], ["N", 0.5, 0.8333, 0.3675], ["N", 0.5, 0.3333, 0.3675], ["N", 0.6667, 0.6667, 0.3675], ["N", 0.8333, 1.0, 0.3675], ["N", 0.6667, 0.1667, 0.3675], ["N", 0.8333, 0.5, 0.3675], ["N", 0.0, 0.8333, 0.3675], ["N", 1.0, 0.3333, 0.3675], ["H", 0.3333, 1.0, 0.3455], ["H", 0.1667, 0.1667, 0.3455], ["H", 0.3333, 0.5, 0.3455], ["H", 0.5, 0.8333, 0.3455], ["H", 0.6667, 0.6667, 0.3455], ["H", 0.6667, 0.1667, 0.3455], ["H", 0.8333, 0.5, 0.3455], ["H", 0.0, 0.8333, 0.3455], ["H", 1.0, 0.3333, 0.3455], ["Ga", 0.0021, 0.4976, 0.0004], ["Ga", 0.1717, 0.8329, 0.0012], ["Ga", 0.0027, 0.9996, 0.0002], ["Ga", 0.1718, 0.3326, 0.999], ["Ga", 0.3388, 0.6638, 0.0013], ["Ga", 0.3362, 0.1641, 0.999], ["Ga", 0.5026, 0.4978, 0.9993], ["Ga", 0.6715, 0.8315, 0.9991], ["Ga", 0.5031, 0.9985, 0.9995], ["Ga", 0.6697, 0.3303, 0.0002], ["Ga", 0.8346, 0.6634, 0.0003], ["Ga", 0.8372, 0.164, 0.9997], ["N", 0.1703, 0.6655, 0.0142], ["N", 0.3369, 0.9998, 0.014], ["N", 0.1702, 0.1648, 0.0135], ["N", 0.3371, 0.4964, 0.0144], ["N", 0.5054, 0.8332, 0.0134], ["N", 0.5021, 0.3306, 0.0131], ["N", 0.6682, 0.6635, 0.0138], ["N", 0.8366, 0.9981, 0.0141], ["N", 0.6704, 0.1648, 0.0138], ["N", 0.8346, 0.4977, 0.0142], ["N", 0.0023, 0.8316, 0.0134], ["N", 0.004, 0.3311, 0.0132], ["Ga", 0.1671, 0.6665, 0.0562], ["Ga", 0.3342, 0.0005, 0.056], ["Ga", 0.1674, 0.1667, 0.0556], ["Ga", 0.3338, 0.499, 0.0561], ["Ga", 0.5012, 0.8337, 0.0557], ["Ga", 0.5001, 0.3331, 0.0556], ["Ga", 0.6666, 0.6662, 0.0558], ["Ga", 0.8336, 0.9997, 0.0559], ["Ga", 0.6673, 0.1664, 0.0558], ["Ga", 0.8334, 0.4997, 0.0561], ["Ga", 0.0001, 0.8332, 0.0559], ["Ga", 0.0007, 0.3328, 0.0556], ["N", 0.0, 0.5, 0.0699], ["N", 0.1667, 0.8333, 0.0699], ["N", 0.0, 0.0, 0.0699], ["N", 0.1667, 0.3333, 0.0699], ["N", 0.3333, 0.6667, 0.0699], ["N", 0.3333, 0.1667, 0.0699], ["N", 0.5, 0.5, 0.0699], ["N", 0.6667, 0.8333, 0.0699], ["N", 0.5, 0.0, 0.0699], ["N", 0.6667, 0.3333, 0.0699], ["N", 0.8333, 0.6667, 0.0699], ["N", 0.8333, 0.1667, 0.0699], ["Ga", 0.0, 0.5, 0.1121], ["Ga", 0.1667, 0.8333, 0.1121], ["Ga", 0.0, 0.0, 0.1121], ["Ga", 0.1667, 0.3333, 0.1121], ["Ga", 0.3333, 0.6667, 0.1121], ["Ga", 0.3333, 0.1667, 0.1121], ["Ga", 0.5, 0.5, 0.1121], ["Ga", 0.6667, 0.8333, 0.1121], ["Ga", 0.5, 0.0, 0.1121], ["Ga", 0.6667, 0.3333, 0.1121], ["Ga", 0.8333, 0.6667, 0.1121], ["Ga", 0.8333, 0.1667, 0.1121], ["N", 0.1667, 0.6667, 0.1259], ["N", 0.3333, 1.0, 0.1259], ["N", 0.1667, 0.1667, 0.1259], ["N", 0.3333, 0.5, 0.1259], ["N", 0.5, 0.8333, 0.1259], ["N", 0.5, 0.3333, 0.1259], ["N", 0.6667, 0.6667, 0.1259], ["N", 0.8333, 1.0, 0.1259], ["N", 0.6667, 0.1667, 0.1259], ["N", 0.8333, 0.5, 0.1259], ["N", 0.0, 0.8333, 0.1259], ["N", 1.0, 0.3333, 0.1259], ["Ga", 0.1667, 0.6667, 0.1682], ["Ga", 0.3333, 1.0, 0.1682], ["Ga", 0.1667, 0.1667, 0.1682], ["Ga", 0.3333, 0.5, 0.1682], ["Ga", 0.5, 0.8333, 0.1682], ["Ga", 0.5, 0.3333, 0.1682], ["Ga", 0.6667, 0.6667, 0.1682], ["Ga", 0.8333, 1.0, 0.1682], ["Ga", 0.6667, 0.1667, 0.1682], ["Ga", 0.8333, 0.5, 0.1682], ["Ga", 0.0, 0.8333, 0.1682], ["Ga", 1.0, 0.3333, 0.1682], ["N", 0.0, 0.5, 0.182], ["N", 0.1667, 0.8333, 0.182], ["N", 0.0, 0.0, 0.182], ["N", 0.1667, 0.3333, 0.182], ["N", 0.3333, 0.6667, 0.182], ["N", 0.3333, 0.1667, 0.182], ["N", 0.5, 0.5, 0.182], ["N", 0.6667, 0.8333, 0.182], ["N", 0.5, 0.0, 0.182], ["N", 0.6667, 0.3333, 0.182], ["N", 0.8333, 0.6667, 0.182], ["N", 0.8333, 0.1667, 0.182], ["Ga", 0.0, 0.5, 0.2242], ["Ga", 0.1667, 0.8333, 0.2242], ["Ga", 0.0, 0.0, 0.2242], ["Ga", 0.1667, 0.3333, 0.2242], ["Ga", 0.3333, 0.6667, 0.2242], ["Ga", 0.3333, 0.1667, 0.2242], ["Ga", 0.5, 0.5, 0.2242], ["Ga", 0.6667, 0.8333, 0.2242], ["Ga", 0.5, 0.0, 0.2242], ["Ga", 0.6667, 0.3333, 0.2242], ["Ga", 0.8333, 0.6667, 0.2242], ["Ga", 0.8333, 0.1667, 0.2242], ["N", 0.1667, 0.6667, 0.238], ["N", 0.3333, 1.0, 0.238], ["N", 0.1667, 0.1667, 0.238], ["N", 0.3333, 0.5, 0.238], ["N", 0.5, 0.8333, 0.238], ["N", 0.5, 0.3333, 0.238], ["N", 0.6667, 0.6667, 0.238], ["N", 0.8333, 1.0, 0.238], ["N", 0.6667, 0.1667, 0.238], ["N", 0.8333, 0.5, 0.238], ["N", 0.0, 0.8333, 0.238], ["N", 1.0, 0.3333, 0.238], ["H", 0.3333, 1.0, 0.26], ["H", 0.1667, 0.1667, 0.26], ["H", 0.3333, 0.5, 0.26], ["H", 0.5, 0.8333, 0.26], ["H", 0.6667, 0.6667, 0.26], ["H", 0.6667, 0.1667, 0.26], ["H", 0.8333, 0.5, 0.26], ["H", 0.0, 0.8333, 0.26], ["H", 1.0, 0.3333, 0.26], ["Sc", 0.6739, 0.1536, 0.9368], ["Sc", 0.0145, 0.4287, 0.8933], ["O", 0.474, 0.9973, 0.6466], ["O", 0.347, 0.6951, 0.7986], ["B", 0.2973, 0.0097, 0.7782], ["Sc", 0.5146, 0.557, 0.7556], ["O", 0.5152, 0.1595, 0.9119], ["O", 0.1816, 0.1119, 0.8527], ["O", 0.32, 0.427, 0.7714], ["O", 0.1468, 0.9535, 0.6977], ["O", 0.8197, 0.2763, 0.8446], ["Sc", 0.3411, 0.5027, 0.9346], ["O", 0.7784, 0.1804, 0.7879], ["Sc", 0.1491, 0.4695, 0.7672], ["Sc", 0.1545, 0.7949, 0.7204], ["O", 0.0131, 0.1394, 0.9055], ["O", 0.6735, 0.3427, 0.6452], ["O", 0.8589, 0.8381, 0.9124], ["Sc", 0.356, 0.2832, 0.8663], ["O", 0.334, 0.1702, 0.6453], ["Sc", 0.5918, 0.2908, 0.7276], ["O", 0.017, 0.6545, 0.9143], ["O", 0.8118, 0.3265, 0.9079], ["O", 0.3302, 0.6428, 0.9622], ["O", 0.7997, 0.0123, 0.6841], ["Sc", 0.3325, 0.0227, 0.6703], ["O", 0.4688, 0.7443, 0.8526], ["Sc", 0.5019, 0.8215, 0.8947], ["B", 0.7685, 0.0219, 0.6563], ["B", 0.6501, 0.1047, 0.7755], ["Sc", 0.6426, 0.2139, 0.8713], ["O", 0.9959, 0.9982, 0.6462], ["O", 0.7844, 0.9906, 0.7443], ["O", 0.8405, 0.6628, 0.9598], ["O", 0.6651, 0.9118, 0.6411], ["O", 0.3215, 0.8206, 0.9097], ["O", 0.3393, 0.1612, 0.9581], ["Sc", 0.3942, 0.8115, 0.7624], ["Sc", 0.9338, 0.1616, 0.7644], ["Sc", 0.0076, 0.959, 0.8806], ["O", 0.3418, 0.3944, 0.8329], ["O", 0.6713, 0.9949, 0.9116], ["O", 0.5171, 0.7504, 0.7436], ["Sc", 0.2139, 0.1126, 0.7256], ["Sc", 0.008, 0.8283, 0.9388], ["B", 0.9893, 0.1736, 0.8775], ["O", 0.0712, 0.5578, 0.8594], ["O", 0.2008, 0.6788, 0.7493], ["O", 0.5096, 0.6627, 0.9119], ["O", 0.5942, 0.1423, 0.7539], ["Sc", 0.8272, 0.4865, 0.6656], ["O", 0.0373, 0.8403, 0.8026], ["O", 0.8507, 0.1525, 0.6437], ["O", 0.6007, 0.029, 0.8499], ["Sc", 0.9769, 0.8274, 0.669], ["Sc", 0.7804, 0.0871, 0.8291], ["O", 0.279, 0.9848, 0.7491], ["O", 0.8452, 0.9689, 0.7996], ["Sc", 0.3476, 0.995, 0.933], ["O", 0.6982, 0.827, 0.9601], ["O", 0.1802, 0.8372, 0.9606], ["O", 0.3282, 0.6793, 0.6438], ["O", 0.0802, 0.0871, 0.7592], ["Sc", 0.2358, 0.2677, 0.7999], ["Sc", 0.8368, 0.4935, 0.9355], ["O", 0.1891, 0.5198, 0.9143], ["Sc", 0.348, 0.3206, 0.673], ["Sc", 0.716, 0.8432, 0.7143], ["Sc", 0.1891, 0.9604, 0.8311], ["Sc", 0.9474, 0.8901, 0.7729], ["O", 0.5084, 0.4968, 0.9588], ["O", 0.0553, 0.307, 0.8678], ["O", 0.4715, 0.4919, 0.7006], ["O", 0.0177, 0.6662, 0.6911], ["O", 0.6739, 0.3279, 0.9598], ["O", 0.1731, 0.2229, 0.6979], ["Sc", 0.6723, 0.665, 0.9328], ["Sc", 0.427, 0.5973, 0.8225], ["O", 0.2987, 0.1153, 0.7936], ["Sc", 0.4732, 0.8313, 0.6661], ["O", 0.4093, 0.1945, 0.7028], ["O", 0.1593, 0.9852, 0.9128], ["O", 0.318, 0.8295, 0.6915], ["O", 0.0001, 0.4999, 0.6446], ["Sc", 0.1456, 0.7469, 0.8782], ["O", 0.4897, 0.5159, 0.6503], ["O", 0.9999, 0.5102, 0.9612], ["O", 0.4999, 0.012, 0.9601], ["O", 0.0383, 0.826, 0.8602], ["O", 0.0105, 0.0028, 0.9595], ["O", 0.6744, 0.4968, 0.9155], ["O", 0.5611, 0.7216, 0.6823], ["O", 0.8276, 0.759, 0.6991], ["Sc", 0.1771, 0.1699, 0.9357], ["O", 0.9022, 0.061, 0.8607], ["O", 0.758, 0.4319, 0.7065], ["O", 0.8247, 0.1422, 0.9601], ["O", 0.3004, 0.9022, 0.7938], ["O", 0.0262, 0.3319, 0.7421], ["O", 0.8486, 0.6612, 0.6445], ["Sc", 0.1562, 0.6749, 0.6614], ["O", 0.5164, 0.269, 0.857], ["Sc", 0.5136, 0.3321, 0.9335], ["Sc", 0.0927, 0.7105, 0.7844], ["Sc", 0.0051, 0.4044, 0.8293], ["Sc", 0.4354, 0.8782, 0.8281], ["O", 0.163, 0.8466, 0.6445], ["Sc", 0.8078, 0.6154, 0.7288], ["Sc", 0.025, 0.1698, 0.6688], ["O", 0.7509, 0.7424, 0.7522], ["O", 0.5771, 0.6515, 0.7954], ["O", 0.9915, 0.7379, 0.7502], ["O", 0.6165, 0.455, 0.749], ["O", 0.0271, 0.519, 0.7943], ["O", 0.5709, 0.9644, 0.788], ["B", 0.5131, 0.5825, 0.6778], ["Sc", 0.8267, 0.9903, 0.9352], ["O", 0.3431, 0.3237, 0.9102], ["Sc", 0.6727, 0.8477, 0.7774], ["Sc", 0.1797, 0.659, 0.9415], ["O", 0.0699, 0.2972, 0.8005], ["O", 0.1955, 0.3284, 0.9596], ["O", 0.1795, 0.319, 0.6461], ["O", 0.2964, 0.8868, 0.8518]]}, "structure_after_r2scan": {"lattice_angstrom": [[9.567, 5.524, 0.0], [-9.567, 5.524, 0.0], [0.0, 0.0, 46.334]], "sites_fractional": [["Ga", 0.9957, 0.4979, 0.6046], ["Ga", 0.1654, 0.8384, 0.6043], ["Ga", 0.0003, 0.0014, 0.6057], ["Ga", 0.1676, 0.3335, 0.6067], ["Ga", 0.3309, 0.6675, 0.6039], ["Ga", 0.3324, 0.1701, 0.6057], ["Ga", 0.5001, 0.5069, 0.6088], ["Ga", 0.6671, 0.8436, 0.6036], ["Ga", 0.4975, 0.0031, 0.6068], ["Ga", 0.664, 0.3338, 0.6065], ["Ga", 0.8329, 0.6657, 0.6053], ["Ga", 0.8332, 0.1682, 0.6039], ["N", 0.1635, 0.6684, 0.5916], ["N", 0.3333, 0.0041, 0.5915], ["N", 0.1655, 0.1672, 0.5916], ["N", 0.3336, 0.5011, 0.5926], ["N", 0.4965, 0.836, 0.5912], ["N", 0.4989, 0.3403, 0.593], ["N", 0.6653, 0.6717, 0.5936], ["N", 0.8365, 0.0032, 0.5905], ["N", 0.6646, 0.1663, 0.5921], ["N", 0.8307, 0.4993, 0.5909], ["N", 0.9976, 0.8347, 0.5914], ["N", 0.0016, 0.3343, 0.5918], ["Ga", 0.166, 0.6669, 0.5494], ["Ga", 0.3338, 0.0009, 0.5496], ["Ga", 0.1665, 0.1666, 0.5498], ["Ga", 0.3337, 0.4995, 0.5501], ["Ga", 0.4993, 0.8343, 0.5493], ["Ga", 0.5, 0.3348, 0.5505], ["Ga", 0.666, 0.6665, 0.5502], ["Ga", 0.8346, 0.0006, 0.5489], ["Ga", 0.6659, 0.1666, 0.5498], ["Ga", 0.8328, 0.4996, 0.5494], ["Ga", 0.9995, 0.8337, 0.5495], ["Ga", 0.0009, 0.3336, 0.5496], ["N", 0.0, 0.5, 0.5357], ["N", 0.1667, 0.8333, 0.5357], ["N", 0.0, 0.0, 0.5357], ["N", 0.1667, 0.3333, 0.5357], ["N", 0.3333, 0.6667, 0.5357], ["N", 0.3333, 0.1667, 0.5357], ["N", 0.5, 0.5, 0.5357], ["N", 0.6667, 0.8333, 0.5357], ["N", 0.5, 0.0, 0.5357], ["N", 0.6667, 0.3333, 0.5357], ["N", 0.8333, 0.6667, 0.5357], ["N", 0.8333, 0.1667, 0.5357], ["Ga", 0.0, 0.5, 0.4934], ["Ga", 0.1667, 0.8333, 0.4934], ["Ga", 0.0, 0.0, 0.4934], ["Ga", 0.1667, 0.3333, 0.4934], ["Ga", 0.3333, 0.6667, 0.4934], ["Ga", 0.3333, 0.1667, 0.4934], ["Ga", 0.5, 0.5, 0.4934], ["Ga", 0.6667, 0.8333, 0.4934], ["Ga", 0.5, 0.0, 0.4934], ["Ga", 0.6667, 0.3333, 0.4934], ["Ga", 0.8333, 0.6667, 0.4934], ["Ga", 0.8333, 0.1667, 0.4934], ["N", 0.1667, 0.6667, 0.4796], ["N", 0.3333, 1.0, 0.4796], ["N", 0.1667, 0.1667, 0.4796], ["N", 0.3333, 0.5, 0.4796], ["N", 0.5, 0.8333, 0.4796], ["N", 0.5, 0.3333, 0.4796], ["N", 0.6667, 0.6667, 0.4796], ["N", 0.8333, 1.0, 0.4796], ["N", 0.6667, 0.1667, 0.4796], ["N", 0.8333, 0.5, 0.4796], ["N", 0.0, 0.8333, 0.4796], ["N", 1.0, 0.3333, 0.4796], ["Ga", 0.1667, 0.6667, 0.4374], ["Ga", 0.3333, 1.0, 0.4374], ["Ga", 0.1667, 0.1667, 0.4374], ["Ga", 0.3333, 0.5, 0.4374], ["Ga", 0.5, 0.8333, 0.4374], ["Ga", 0.5, 0.3333, 0.4374], ["Ga", 0.6667, 0.6667, 0.4374], ["Ga", 0.8333, 1.0, 0.4374], ["Ga", 0.6667, 0.1667, 0.4374], ["Ga", 0.8333, 0.5, 0.4374], ["Ga", 0.0, 0.8333, 0.4374], ["Ga", 1.0, 0.3333, 0.4374], ["N", 0.0, 0.5, 0.4236], ["N", 0.1667, 0.8333, 0.4236], ["N", 0.0, 0.0, 0.4236], ["N", 0.1667, 0.3333, 0.4236], ["N", 0.3333, 0.6667, 0.4236], ["N", 0.3333, 0.1667, 0.4236], ["N", 0.5, 0.5, 0.4236], ["N", 0.6667, 0.8333, 0.4236], ["N", 0.5, 0.0, 0.4236], ["N", 0.6667, 0.3333, 0.4236], ["N", 0.8333, 0.6667, 0.4236], ["N", 0.8333, 0.1667, 0.4236], ["Ga", 0.0, 0.5, 0.3813], ["Ga", 0.1667, 0.8333, 0.3813], ["Ga", 0.0, 0.0, 0.3813], ["Ga", 0.1667, 0.3333, 0.3813], ["Ga", 0.3333, 0.6667, 0.3813], ["Ga", 0.3333, 0.1667, 0.3813], ["Ga", 0.5, 0.5, 0.3813], ["Ga", 0.6667, 0.8333, 0.3813], ["Ga", 0.5, 0.0, 0.3813], ["Ga", 0.6667, 0.3333, 0.3813], ["Ga", 0.8333, 0.6667, 0.3813], ["Ga", 0.8333, 0.1667, 0.3813], ["N", 0.1667, 0.6667, 0.3675], ["N", 0.3333, 1.0, 0.3675], ["N", 0.1667, 0.1667, 0.3675], ["N", 0.3333, 0.5, 0.3675], ["N", 0.5, 0.8333, 0.3675], ["N", 0.5, 0.3333, 0.3675], ["N", 0.6667, 0.6667, 0.3675], ["N", 0.8333, 1.0, 0.3675], ["N", 0.6667, 0.1667, 0.3675], ["N", 0.8333, 0.5, 0.3675], ["N", 0.0, 0.8333, 0.3675], ["N", 1.0, 0.3333, 0.3675], ["H", 0.3333, 1.0, 0.3455], ["H", 0.1667, 0.1667, 0.3455], ["H", 0.3333, 0.5, 0.3455], ["H", 0.5, 0.8333, 0.3455], ["H", 0.6667, 0.6667, 0.3455], ["H", 0.6667, 0.1667, 0.3455], ["H", 0.8333, 0.5, 0.3455], ["H", 0.0, 0.8333, 0.3455], ["H", 1.0, 0.3333, 0.3455], ["Ga", 0.999, 0.4971, 0.0006], ["Ga", 0.169, 0.8327, 0.0013], ["Ga", 0.0001, 0.9997, 0.0003], ["Ga", 0.1694, 0.3324, 0.9991], ["Ga", 0.3359, 0.6635, 0.0013], ["Ga", 0.3335, 0.1637, 0.9991], ["Ga", 0.5, 0.4978, 0.9993], ["Ga", 0.669, 0.8312, 0.9994], ["Ga", 0.5, 0.9982, 0.9997], ["Ga", 0.667, 0.3302, 0.0003], ["Ga", 0.8317, 0.6629, 0.0004], ["Ga", 0.8343, 0.1637, 0.9998], ["N", 0.1677, 0.6652, 0.0142], ["N", 0.3344, 0.9997, 0.0141], ["N", 0.1682, 0.1648, 0.0135], ["N", 0.335, 0.4965, 0.0143], ["N", 0.5029, 0.8329, 0.0133], ["N", 0.4996, 0.3305, 0.0131], ["N", 0.6659, 0.6634, 0.0138], ["N", 0.8342, 0.998, 0.0141], ["N", 0.6678, 0.1647, 0.0138], ["N", 0.8321, 0.4973, 0.0142], ["N", 0.9998, 0.8314, 0.0134], ["N", 0.0018, 0.3309, 0.0132], ["Ga", 0.1668, 0.6665, 0.0561], ["Ga", 0.3339, 0.0006, 0.056], ["Ga", 0.1672, 0.1667, 0.0556], ["Ga", 0.3336, 0.4991, 0.056], ["Ga", 0.5009, 0.8337, 0.0557], ["Ga", 0.4998, 0.3331, 0.0555], ["Ga", 0.6663, 0.6662, 0.0558], ["Ga", 0.8333, 0.9998, 0.0559], ["Ga", 0.667, 0.1664, 0.0558], ["Ga", 0.833, 0.4997, 0.0561], ["Ga", 0.9998, 0.8332, 0.0558], ["Ga", 0.0005, 0.3328, 0.0556], ["N", 0.0, 0.5, 0.0699], ["N", 0.1667, 0.8333, 0.0699], ["N", 0.0, 0.0, 0.0699], ["N", 0.1667, 0.3333, 0.0699], ["N", 0.3333, 0.6667, 0.0699], ["N", 0.3333, 0.1667, 0.0699], ["N", 0.5, 0.5, 0.0699], ["N", 0.6667, 0.8333, 0.0699], ["N", 0.5, 0.0, 0.0699], ["N", 0.6667, 0.3333, 0.0699], ["N", 0.8333, 0.6667, 0.0699], ["N", 0.8333, 0.1667, 0.0699], ["Ga", 0.0, 0.5, 0.1121], ["Ga", 0.1667, 0.8333, 0.1121], ["Ga", 0.0, 0.0, 0.1121], ["Ga", 0.1667, 0.3333, 0.1121], ["Ga", 0.3333, 0.6667, 0.1121], ["Ga", 0.3333, 0.1667, 0.1121], ["Ga", 0.5, 0.5, 0.1121], ["Ga", 0.6667, 0.8333, 0.1121], ["Ga", 0.5, 0.0, 0.1121], ["Ga", 0.6667, 0.3333, 0.1121], ["Ga", 0.8333, 0.6667, 0.1121], ["Ga", 0.8333, 0.1667, 0.1121], ["N", 0.1667, 0.6667, 0.1259], ["N", 0.3333, 1.0, 0.1259], ["N", 0.1667, 0.1667, 0.1259], ["N", 0.3333, 0.5, 0.1259], ["N", 0.5, 0.8333, 0.1259], ["N", 0.5, 0.3333, 0.1259], ["N", 0.6667, 0.6667, 0.1259], ["N", 0.8333, 1.0, 0.1259], ["N", 0.6667, 0.1667, 0.1259], ["N", 0.8333, 0.5, 0.1259], ["N", 0.0, 0.8333, 0.1259], ["N", 1.0, 0.3333, 0.1259], ["Ga", 0.1667, 0.6667, 0.1682], ["Ga", 0.3333, 1.0, 0.1682], ["Ga", 0.1667, 0.1667, 0.1682], ["Ga", 0.3333, 0.5, 0.1682], ["Ga", 0.5, 0.8333, 0.1682], ["Ga", 0.5, 0.3333, 0.1682], ["Ga", 0.6667, 0.6667, 0.1682], ["Ga", 0.8333, 1.0, 0.1682], ["Ga", 0.6667, 0.1667, 0.1682], ["Ga", 0.8333, 0.5, 0.1682], ["Ga", 0.0, 0.8333, 0.1682], ["Ga", 1.0, 0.3333, 0.1682], ["N", 0.0, 0.5, 0.182], ["N", 0.1667, 0.8333, 0.182], ["N", 0.0, 0.0, 0.182], ["N", 0.1667, 0.3333, 0.182], ["N", 0.3333, 0.6667, 0.182], ["N", 0.3333, 0.1667, 0.182], ["N", 0.5, 0.5, 0.182], ["N", 0.6667, 0.8333, 0.182], ["N", 0.5, 0.0, 0.182], ["N", 0.6667, 0.3333, 0.182], ["N", 0.8333, 0.6667, 0.182], ["N", 0.8333, 0.1667, 0.182], ["Ga", 0.0, 0.5, 0.2242], ["Ga", 0.1667, 0.8333, 0.2242], ["Ga", 0.0, 0.0, 0.2242], ["Ga", 0.1667, 0.3333, 0.2242], ["Ga", 0.3333, 0.6667, 0.2242], ["Ga", 0.3333, 0.1667, 0.2242], ["Ga", 0.5, 0.5, 0.2242], ["Ga", 0.6667, 0.8333, 0.2242], ["Ga", 0.5, 0.0, 0.2242], ["Ga", 0.6667, 0.3333, 0.2242], ["Ga", 0.8333, 0.6667, 0.2242], ["Ga", 0.8333, 0.1667, 0.2242], ["N", 0.1667, 0.6667, 0.238], ["N", 0.3333, 1.0, 0.238], ["N", 0.1667, 0.1667, 0.238], ["N", 0.3333, 0.5, 0.238], ["N", 0.5, 0.8333, 0.238], ["N", 0.5, 0.3333, 0.238], ["N", 0.6667, 0.6667, 0.238], ["N", 0.8333, 1.0, 0.238], ["N", 0.6667, 0.1667, 0.238], ["N", 0.8333, 0.5, 0.238], ["N", 0.0, 0.8333, 0.238], ["N", 1.0, 0.3333, 0.238], ["H", 0.3333, 1.0, 0.26], ["H", 0.1667, 0.1667, 0.26], ["H", 0.3333, 0.5, 0.26], ["H", 0.5, 0.8333, 0.26], ["H", 0.6667, 0.6667, 0.26], ["H", 0.6667, 0.1667, 0.26], ["H", 0.8333, 0.5, 0.26], ["H", 0.0, 0.8333, 0.26], ["H", 1.0, 0.3333, 0.26], ["Sc", 0.6662, 0.1517, 0.9371], ["Sc", 0.006, 0.4226, 0.8933], ["O", 0.4695, 0.9938, 0.6467], ["O", 0.3455, 0.6947, 0.7987], ["B", 0.2905, 0.0072, 0.7784], ["Sc", 0.508, 0.5532, 0.7558], ["O", 0.5084, 0.1578, 0.9121], ["O", 0.1745, 0.1091, 0.8535], ["O", 0.3121, 0.4219, 0.7703], ["O", 0.1413, 0.9495, 0.6978], ["O", 0.8155, 0.2756, 0.8449], ["Sc", 0.3331, 0.5003, 0.9347], ["O", 0.7726, 0.1784, 0.7878], ["Sc", 0.1431, 0.4664, 0.7665], ["Sc", 0.1489, 0.7915, 0.7208], ["O", 0.0062, 0.1373, 0.9054], ["O", 0.6726, 0.339, 0.645], ["O", 0.8511, 0.8358, 0.9127], ["Sc", 0.3467, 0.2826, 0.8664], ["O", 0.3292, 0.1663, 0.6455], ["Sc", 0.5863, 0.2872, 0.7277], ["O", 0.0095, 0.6536, 0.9145], ["O", 0.8034, 0.3241, 0.9079], ["O", 0.3218, 0.6404, 0.9623], ["O", 0.7946, 0.008, 0.6842], ["Sc", 0.3272, 0.0192, 0.6705], ["O", 0.4636, 0.7437, 0.853], ["Sc", 0.4946, 0.8209, 0.8951], ["B", 0.7638, 0.0182, 0.6563], ["B", 0.6443, 0.1009, 0.7756], ["Sc", 0.636, 0.2142, 0.8716], ["O", 0.9929, 0.9945, 0.6461], ["O", 0.7739, 0.9872, 0.7442], ["O", 0.8332, 0.661, 0.9599], ["O", 0.6607, 0.9083, 0.6411], ["O", 0.3129, 0.8176, 0.9099], ["O", 0.3329, 0.1602, 0.9582], ["Sc", 0.392, 0.8105, 0.7626], ["Sc", 0.9263, 0.1579, 0.764], ["Sc", 0.9993, 0.9554, 0.8809], ["O", 0.3325, 0.3925, 0.8326], ["O", 0.6635, 0.9932, 0.912], ["O", 0.5124, 0.746, 0.7439], ["Sc", 0.208, 0.1094, 0.7258], ["Sc", 0.0006, 0.8262, 0.9391], ["B", 0.9834, 0.1707, 0.8774], ["O", 0.0666, 0.5545, 0.8597], ["O", 0.1981, 0.6777, 0.7497], ["O", 0.5015, 0.6621, 0.9123], ["O", 0.5853, 0.1369, 0.7544], ["Sc", 0.8236, 0.4827, 0.6659], ["O", 0.0342, 0.8382, 0.8029], ["O", 0.8461, 0.1491, 0.6438], ["O", 0.595, 0.0296, 0.85], ["Sc", 0.9713, 0.823, 0.6693], ["Sc", 0.7745, 0.0867, 0.8294], ["O", 0.2692, 0.981, 0.7494], ["O", 0.8413, 0.9674, 0.7992], ["Sc", 0.34, 0.9931, 0.9331], ["O", 0.6921, 0.8258, 0.9603], ["O", 0.1737, 0.8357, 0.9607], ["O", 0.3256, 0.6793, 0.6438], ["O", 0.0725, 0.0841, 0.7589], ["Sc", 0.2293, 0.2657, 0.7993], ["Sc", 0.8293, 0.4917, 0.9355], ["O", 0.1794, 0.516, 0.9145], ["Sc", 0.3415, 0.3166, 0.6732], ["Sc", 0.7101, 0.8385, 0.7147], ["Sc", 0.1837, 0.959, 0.8319], ["Sc", 0.9437, 0.8866, 0.7732], ["O", 0.502, 0.4957, 0.9589], ["O", 0.0511, 0.3038, 0.8675], ["O", 0.4637, 0.4879, 0.7006], ["O", 0.0123, 0.663, 0.6914], ["O", 0.6673, 0.327, 0.9599], ["O", 0.166, 0.2176, 0.6978], ["Sc", 0.6648, 0.6636, 0.9328], ["Sc", 0.4227, 0.5967, 0.8233], ["O", 0.2904, 0.1119, 0.7939], ["Sc", 0.4699, 0.8297, 0.6665], ["O", 0.4024, 0.1913, 0.703], ["O", 0.1512, 0.9831, 0.9132], ["O", 0.313, 0.8266, 0.6918], ["O", 0.9974, 0.4996, 0.6445], ["Sc", 0.1387, 0.7429, 0.8786], ["O", 0.4856, 0.5117, 0.6503], ["O", 0.9921, 0.5089, 0.9614], ["O", 0.4926, 0.0113, 0.9604], ["O", 0.0327, 0.8242, 0.8605], ["O", 0.0041, 0.0014, 0.9597], ["O", 0.6665, 0.4949, 0.9156], ["O", 0.5552, 0.7172, 0.6824], ["O", 0.8224, 0.7543, 0.6996], ["Sc", 0.1697, 0.1679, 0.9358], ["O", 0.8944, 0.0582, 0.8608], ["O", 0.7516, 0.4289, 0.7066], ["O", 0.8176, 0.1407, 0.9603], ["O", 0.2977, 0.9015, 0.7938], ["O", 0.0165, 0.3288, 0.7416], ["O", 0.8439, 0.6571, 0.6446], ["Sc", 0.1532, 0.6712, 0.6621], ["O", 0.5061, 0.2652, 0.8573], ["Sc", 0.5059, 0.3302, 0.9336], ["Sc", 0.0906, 0.7094, 0.7847], ["Sc", 0.0018, 0.4026, 0.8294], ["Sc", 0.4306, 0.8769, 0.8282], ["O", 0.1587, 0.8419, 0.6448], ["Sc", 0.8027, 0.611, 0.7293], ["Sc", 0.0194, 0.1654, 0.6687], ["O", 0.7464, 0.7401, 0.7525], ["O", 0.5704, 0.6468, 0.7955], ["O", 0.9862, 0.734, 0.7506], ["O", 0.6105, 0.4511, 0.7488], ["O", 0.0279, 0.5191, 0.7946], ["O", 0.5676, 0.9613, 0.7884], ["B", 0.5075, 0.5783, 0.6778], ["Sc", 0.8195, 0.9889, 0.9355], ["O", 0.3356, 0.3219, 0.9104], ["Sc", 0.6674, 0.8426, 0.778], ["Sc", 0.1717, 0.6567, 0.9417], ["O", 0.0634, 0.2942, 0.7998], ["O", 0.1893, 0.3264, 0.9598], ["O", 0.1743, 0.3147, 0.6461], ["O", 0.2894, 0.8824, 0.8518]]}, "definitions": "The barrier for holes is the channel's valence edge less the insulator's, and that for electrons is the insulator's conduction edge less the channel's. By our own rule, the glass's valence edge passes over one filled level for every 20 anions, which in oxides usually puts it 0.2 to 0.7 eV under the highest, and with nitrogen can put it further. Its conduction edge passes over up to as many empty levels that are spread over fewer than ten atoms.", "run_times": ["r²SCAN and HSE06 on the channel's crystal (4 atoms): 11 s on 16 vCPUs (Intel Xeon).", "melt, quench and vibrations of the glass with PET-MAD, 6 runs (105 atoms): 1,580 to 1,895 s each on 4 vCPUs (AMD EPYC).", "r²SCAN relaxation of the glass in the DFT code, 6 runs (105 atoms): 182 to 604 s each on 16 vCPUs (AMD EPYC, Intel Xeon).", "levels of the glass in the DFT code, once with HSE06 and twice with dielectric-dependent PBE0, 6 runs (105 atoms): 257 to 541 s each on 16 vCPUs (AMD EPYC, Intel Xeon).", "melt and quench of the insulator on the channel with PET-MAD, 10 runs (292 atoms): 685 to 6,775 s each on 16 vCPUs (AMD EPYC, Intel Xeon).", "r²SCAN relaxation of the stack in the DFT code, 10 runs (382 atoms): 369 to 1,511 s each on 16 vCPUs (AMD EPYC, Intel Xeon)."]}